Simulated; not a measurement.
{"formula": "ZnInGaO4", "space_group": "R3m", "property": "point defect", "of": {"defect": "Hf on Ga's site"}, "method": {"name": "HSE06 supercell at one k-point, with the atoms relaxed from where r²SCAN left them after a search in PBEsol, and corrected for its size, with r²SCAN's changes of energy in a larger supercell of 175 atoms", "program": "VASP 6.6.1, with our DFT code for the band gap and the permittivities, and pydefect 0.10.1 for the correction", "known_error": "Twenty donors' levels were 0.13 eV from measured ones on average, but the eight deeper than 0.1 eV were 0.3 off and the worst 1.2; those tests had no larger supercell and no relaxation in the hybrid. This method failed a later check on impurities of many sorts, though it would have passed without the cases in Ge. It missed 11 of 52 measured levels, and we allowed at most a fifth. With each missed one put at a band edge, it was off by 17% of the gap on average, and a guess of mid-gap by 24%. That leaves out 54 more, which it hadn't settled or hadn't been run for. Of the 33 in hosts other than Ge it missed 2, and was off by 9%, against that guess's 24%."}, "notes": ["Charges from +1 to −1 were calculated, in a supercell of 63 atoms whose images lie 9.9 Å apart. There, at one mean-value k-point, away from Γ, VASP relaxed eleven defect structures with PBEsol, and then, with r²SCAN, the best at each charge that the defect held. A relaxation stops, often at its first step in the second functional, once it is predicted to gain under 4 meV more in the first or 8 meV in the second, and that gain is counted. One that runs out of steps may have up to 50 meV left. The size correction (after Kumagai and Oba) uses a static permittivity of 9.4 to 13.0 by axis.", "Only the nearest neighbours are listed, so longer bonds may be left out.", "Spin–orbit coupling is left out, though it is strong in the 5d shell of Hf, so any level or spin that involves that shell is less sure.", "The remaining notes are on the crystal's structure and ground state.", "The gap of an oxide of Zn, Cd, In or tetravalent Sn in r²SCAN is often half the real one."], "caution": "Some of these results are doubtful; see the notes after them.", "values": {"host_band_gap_eV": 3.03, "stable_charges": [1, 0], "further_charges_may_be_stable": true, "transition_levels": [{"charges": "+1/0", "above_valence_band_eV": 3.0, "below_conduction_band_eV": 0.03, "kind": "shallow donor"}]}, "structure": {"cell": {"a": 3.311, "c": 25.764}, "sites": [["Zn", "3a", 0, 0, 0], ["In", "3a", 0, 0, 0.2157], ["Ga", "3a", 0, 0, 0.4316], ["O", "3a", 0, 0, 0.0977], ["O", "3a", 0, 0, 0.3553], ["O", "3a", 0, 0, 0.5074], ["O", "3a", 0, 0, 0.9235]], "relaxed_in": "r²SCAN", "starting_structure": "a calculated one from the Materials Project"}, "ground_state": {"method": "r²SCAN", "program": "our DFT code", "energy_above_hull_meV_per_atom": 22, "magnetic_order": "none"}, "notes_on_the_results": {"notes": ["VASP then relaxed the perfect cell and two of the defect's structures in HSE06, on the same lattice. The perfect cell's atoms moved by up to 0.02 Å, which gained 0.02 eV, and the defect's structures were given the same moves beforehand. The valence-band top is the perfect cell's highest level, moved by r²SCAN's step from its k-point to the true top. The gap of 3.03 eV is HSE06's by our DFT code on r²SCAN's structure, plus the 0.02 eV by which relaxing widened it at the cell's k-point.", "With r²SCAN, VASP also relaxed the states that are stable or nearly so in a larger supercell, of 175 atoms whose images lie 12.8 Å apart, and corrected them likewise. That changed their energies by −0.03 eV at +1. HSE06 wasn't run in that cell, and its energies at those charges are given the same changes.", "As the Fermi level rises through the gap, the defect's charge goes from +1 to 0. (+1/0) is shallow: no deeper state of its electron was found, and a hydrogen-like model with a calculated band mass of 0.23 free-electron masses binds it by roughly 0.029 eV. No negative state was found to be stable in the gap.", "Counting from the valence-band top, the study from r²SCAN's energies, in HSE06's gap of 3.01 eV on r²SCAN's structure, has (+1/0) shallow, about 0.029 eV from the conduction-band bottom by a hydrogen-like model.", "At a charge of +1, it has 5 O at 1.97 to 2.05 Å, where Ga had 5 O at 1.91 to 1.97 Å.", "In HSE06 some of the charge is in a band at a charge of 0, so that state is left out.", "The defect's own relaxation in HSE06 gained 0.01 eV at +1.", "Where Hf has a partly filled d or f shell, its levels are less sure, since its starting structures and spins come from semilocal functionals, and a hybrid too can misplace such a shell. At a charge of −1 the extra electrons spread widely from each of the search's usual starting structures that settled in PBEsol, whose conduction band lies too low. So four distorted starting structures were relaxed again at a k-point where that band lies 1.12 eV higher. None gave a settled structure with those electrons localised in the gap. A DX centre isn't ruled out.", "These further numbers aren't settled. A state at a charge of 0 isn't counted, since some of the charge is in a band. If it is counted, then by HSE06's own states, at +1 and 0, (+1/0) lies 0.69 eV inside the conduction band. The energy of so spread an electron depends on the cell. At its one k-point, the perfect crystal's lowest empty level lies 0.98 eV above the conduction-band bottom, and the electron gains up to 0.18 eV by exchange with itself.", "A shallow level's depth isn't the hybrid's own, since the model takes its mass and permittivity from the study in r²SCAN. HSE06 often makes so wide a gap too narrow, by a few tenths of an eV or, in the widest, by over 2 eV, so levels may lie further from one edge or both than is given, and one just inside the true gap may be missed.", "The functionals r²SCAN and HSE06 agree that this defect can turn positive (a donor level), and that it is stable at a charge of +1 and 0. A level counts here however deep it is, and needn't dope the crystal. Further charges may be stable in each. The one level that can be compared is (+1/0): r²SCAN and HSE06 make it shallow by the same hydrogen-like model, and differ by under 1% of the gap. These results aren't independent: the hybrid starts from r²SCAN's structures and spins and tries no other charge, and r²SCAN takes HSE06's band edges. The defect wasn't calculated in DD-RSH-CAM.", "Across a series of dopants on Ga's site in this crystal, r²SCAN and HSE06 agree on the trend of the levels that both give as values. Among 9 dopants, 36 pairs of those levels have the same charges and lie at least 5% of the gap apart in some functional, and both put 36 of these pairs in the same order. That leaves out any level that one of them doesn't settle, on which they may agree less. On whether a dopant can turn positive, negative, both or neither anywhere in the gap, they agree for 14 of the 14 whose stable charges both give. DD-RSH-CAM has too few of those levels to be compared."]}, "run_times": {"this_property": ["Our DFT code, r²SCAN single point (7 atoms, 121 k-points): 4 s on 4 vCPUs (AMD EPYC).", "Our DFT code, HSE06 single point with band energies (7 atoms, 121 k-points, bands at 3 k-points): 31 s on 16 vCPUs (AMD EPYC).", "Our DFT code, r²SCAN single point with band energies (7 atoms, 432 k-points, bands at 4 k-points): 5 s on 4 vCPUs (AMD EPYC).", "Our DFT code, r²SCAN DFPT Γ-point phonons, permittivity and Born charges with their ground state (7 atoms, 256 k-points, further k-points of its own for the field's response): 15 s on 16 vCPUs (AMD EPYC).", "pydefect, finite-size charge corrections, 12 runs: 1 to 3 s each on 4 vCPUs (AMD EPYC), summing to 22 s.", "Its runs, timed or not, include those on the perfect crystal, and the semilocal search for the defect's structures."]}}